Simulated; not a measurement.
{"formula": "TiH2Br3", "space_group": "P6_3/mmc", "property": "relaxed structure and formation energy", "method": {"name": "r²SCAN+U+rVV10 (U = 1.4 eV on Ti)", "program": "dft", "known_error": "On molecular and organic crystals with hydrogen in our tests, none with a Hubbard U, it put 14 formation energies 0.1 eV per atom below their measured enthalpies, and made volumes 5% too small, on average. Its competing phases and elements may have used any of our builds. Put on one zero, their energies agreed within 0.13 meV per atom in nine of ten, but about one magnetic run in fifty ended in another state."}, "notes": ["A learned potential took the relaxation's first steps, and DFT finished it. No distortion of lower symmetry was looked for, except any that an order of spins or orbitals brings, so the crystal may be unstable against one.", "The hull is built from a list of measured and predicted phases of these elements, in the same method. Most of those were relaxed by a learned potential and then loosely by DFT, which in a few left the potential's cell as it was.", "The energies of the metals with a U, and of O₂, F₂ and Cl₂, each have a shift that is fitted to measured formation enthalpies.", "The formation energy leaves out zero-point energy, which matters with so much hydrogen.", "The formation energy is relative to Ti's fitted energy, H₂ molecules and solid Br₂.", "Our list of phases has no other structure of this formula, so none was compared.", "Its gap is called direct or indirect in the zone of the magnetic cell, which is twice as large as the crystal's primitive cell and folds its bands.", "In our tests on five chlorides and bromides, the gap in r²SCAN with a U was up to 1.5 eV too narrow.", "r²SCAN+U+rVV10 can choose the wrong magnetic order, or give one to a crystal that really has none.", "A U can give moments to a compound with one d electron that really has none, as it does the metal SrVO₃, and VO₂, whose ions really pair."], "caution": "Some of these results are doubtful; see the notes after them.", "structure": {"cell": {"a": 7.391, "c": 6.165}, "sites": [["Ti", "2a", 0, 0, 0], ["H", "4f", "1/3", "2/3", 0.1896], ["Br", "6h", 0.8381, 0.6762, 0.25]], "relaxed_in": "r²SCAN+U+rVV10 (U = 1.4 eV on Ti)", "before_relaxation": {"source": "a calculated one from the Alexandria database", "space_group": "P6_3/mmc", "cell": {"a": 7.693, "c": 5.987}, "sites": [["Ti", "2a", 0, 0, 0], ["H", "4f", "1/3", "2/3", 0.1873], ["Br", "6h", 0.8432, 0.6864, 0.25]]}}, "values": {"formation_energy_eV_per_atom": -0.929, "energy_above_hull_meV_per_atom": 26, "band_gap_eV": 1.54, "gap_is_direct": true, "least_direct_gap_eV": 1.54, "density_g_per_cm3": 3.3, "volume_Å3_per_atom": 24.3, "magnetic_order": "antiferromagnetic", "kind_of_order_is_decided_in_this_method": false, "net_moment_μB_per_formula_unit": 0.0, "dimensions_of_bonding": 1, "is_polar": false, "nearest_neighbours_Å": {"H–H": 0.75, "Ti–Br": 2.58}, "neighbours": {"Ti": "6 Br at 2.58 Å and 2 Ti at 3.08 Å [TiBr₆ octahedron]", "H": "1 H at 0.75 Å", "Br": "2 Ti at 2.58 Å (73° apart)"}, "lowest_mixture_of_other_formulas": [{"formula": "TiBr3", "space_group": "P-1", "share_of_atoms": 0.667, "formation_energy_eV_per_atom": -1.432, "structure_is_from": "the Materials Project"}, {"formula": "H2", "share_of_atoms": 0.333}], "energy_above_that_mixture_meV_per_atom": 26}, "notes_on_the_results": {"notes": ["Through its 6 Br, Ti shares faces with 2 Ti.", "The strongest bonds, judged by their lengths, form chains and separate H₂ groups, and the shortest contact between those is H–Br at 3.49 Å. Between atoms other than H it is Br–Br at 3.80 Å.", "The magnetic order is undecided, since the states that were compared may fill their orbitals differently.", "Occupations of the d shells' natural orbitals, out of 1 for each spin, with U = 1.4 eV on Ti: Ti, majority 0.95, 0.28 × 2, 0.10 × 2 and minority 0.25 × 2, 0.12, 0.09 × 2.", "The electrons with a U may settle in several states, and this is the lowest that a search found in this cell."]}, "run_times": {"relaxation_and_ground_state": ["The learned potential PET-MAD, first guess at the structure, which DFT may not use (12 atoms): 13 s on 4 vCPUs (AMD EPYC).", "r²SCAN+U+rVV10 single point, 11 runs: from 8 s (12 atoms, 3×3×3 k-mesh, spin-polarised, light settings) to 40 s (24 atoms, 18 k-points, spin-polarised, light settings) on 4 vCPUs (Intel Xeon), summing to 2.9 min.", "r²SCAN+U+rVV10 single point, 4 runs (24 atoms, spin-polarised, light settings): from 6 s (24 k-points) to 18 s (32 k-points) on 16 vCPUs, summing to 44 s.", "r²SCAN+U+rVV10 search for the lowest filling of the orbitals, 2 runs (spin-polarised, light settings): 34 s (24 atoms, 4 k-points) and 3.2 min (12 atoms, 12 k-points) on 4 vCPUs (Intel Xeon).", "r²SCAN+U+rVV10 relaxation, 5 runs (spin-polarised): from 8 s (12 atoms, 80 k-points, 7 steps) to 28 s (24 atoms, 90 k-points, 2 steps) on 16 vCPUs, summing to 68 s.", "r²SCAN+U+rVV10 single point with band energies, 2 runs (24 atoms, 90 k-points, spin-polarised): 15 s (bands at 14 k-points) and 39 s (bands at 49 k-points) on 16 vCPUs (AMD EPYC).", "Together these used 72 vCPU-minutes."]}}